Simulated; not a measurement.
{"material": "amorphous SiO₂/largely crystalline HfO₂ with an oxide layer of 50% Tc and 50% Y, at 3.6×10¹⁴ cations/cm²", "family": "thinner and thicker dipole layers between amorphous silica and largely crystalline hafnia", "design": {"dopant": "Tc", "codopant": "Y", "share": 50, "cations": 4}, "added_cations_1e14_per_cm2": {"Tc": 1.81, "Y": 1.81}, "method": "Learned potentials made this structure. NEP89 quenched the two films, and PET-MAD relaxed them, and then, with every mass set to 25 u, melted the middle of the stack at 5000 K, held it at 3200 K for 4.5 ps, cooled it to 1400 K in 9 ps and then to 100 K, and relaxed it. r²SCAN at 500 eV (PAW, Γ point, dipole correction) then relaxed it for up to 12 steps, towards 0.12 eV/Å. Atoms tagged 0 stayed where the potentials put them, and those tagged 2 moved as one body. The undoped stacks' and crystalline oxides' values were calculated beforehand in the DFT code, with the same PAW files. A threshold shift is the vacuum step of a blank, which is the same stack with a layer of HfO₂, less this stack's. In trials with Tc alone, at eight cations a cell, no chain of bonds joined the silica to the hafnia in 8 of 11 cells. The shift of such a cell is that of two separate faces with the oxide between them, and not of a bonded gate stack. The blank's layer has as many cations as this one. What HSE06 adds to the blank is taken from a blank with eight. No cell was tested for whether bonds still join the silica to the hafnia.", "check_against_measurements": "At this dose the method failed its check. With La, Al and Y, mean shifts from the blank were 0.165 V off, where predicting no shift gives 0.166, though the three came out in the measured order. From the stack with no layer, which wasn't the check's zero, they were 0.05 V off. The measured values were interpolated or scaled from other doses, and the other elements and quantities are unchecked at this one. No measured shift was compared for Tc. Measured with Y alone, in other stacks: −0.14 V for 0.1 nm of its oxide, and −0.22 V for 0.7 nm (Zheng et al., IEEE Transactions on Electron Devices, 2022).", "limits": "There is no silicon channel, gate metal or fixed charge, and the layer was put at the interface by hand. The potentials have no explicit long-range electrostatics. PET-MAD's energies favour large dipoles more than r²SCAN's do, so it probably exaggerates differences between layers. The slab's free faces can set its gap. The melt's height is fixed by an assumed volume for each oxide, which the added thickness mostly repeats.", "note": "This is one small glass. Its step scatters from glass to glass by 0.6 to 1.2 V, depending on the layer, so only the mean of many is a prediction. A state's shares are as the DFT code divides it among the atoms, and another division would give other shares.", "zero_of_the_shifts": "The blank only adds HfO₂ to HfO₂, which should shift nothing, yet its vacuum step lies 0.21 ± 0.05 V from that of the stack with no layer, for an unknown cause. So the zero of these shifts is unsure by about that much, and those from the blank were mostly more negative than the measured ones.", "threshold_shift_of_all_cells_V": {"mean": -0.266, "standard_error": 0.083, "cells": 114, "mean_from_the_stack_with_no_layer": -0.044}, "left_out_of_the_mean_because": "the gap was under 0.2 eV", "r2SCAN": {"vacuum_step_hafnia_less_silica_eV": -2.252, "slab_gap_eV": 0.03, "highest_filled_state_shares": {"O": 0.96, "Si": 0.03, "Hf": 0.0, "Y": 0.0, "Tc": 0.0}, "lowest_empty_state_shares": {"O": 0.44, "Si": 0.0, "Hf": 0.04, "Y": 0.0, "Tc": 0.52}, "threshold_shift_V": 0.855, "largest_force_left_eV_per_angstrom": 0.104, "dopants": {"Tc": {"effective_coordination_number": 4.31, "oxygen_bond_angstrom": 1.788, "share_of_its_oxygens_on_Si": 0.0, "share_of_its_oxygens_on_Hf": 0.7}, "Y": {"effective_coordination_number": 5.45, "oxygen_bond_angstrom": 2.242, "share_of_its_oxygens_on_Si": 0.75, "share_of_its_oxygens_on_Hf": 0.17}}, "Si_O_Si_bridges": 43, "oxygens_on_one_Si": 10, "O_O_bonds": 0}, "structure_from_the_learned_potentials": {"cell_angstrom": [10.5, 10.5, 29.0], "elements": "O Si Si Si O O O Si O O O Si Si O Si O Si Si Si O Si O O Si O O O Si Si O O O O O Si O O Si O O Si O O O O Si O O Si O O O O Si O Si O O O Si Si O O Si O O O O O O O O O O O O O O O Hf O O O Hf O O O Hf O O Hf O Hf O O O O Hf O O O Hf O O Hf O O Hf Hf Hf O O O Hf O Hf O O O O O Hf Hf Hf Hf O O O Hf Hf O O Hf O O O Hf Hf Hf O Hf O O O Y O O O O O Tc Tc O Y O O O O", "tags": "00111100000110111001000110100110001110100111110011010100111110001101111012212111111212121221211121122221122121122121221212122111122212221121222111111111111111", "positions_angstrom": [[3.377, 3.662, 6.085], [4.443, 4.417, 7.069], [7.244, 6.676, 9.194], [1.969, 0.402, 11.426], [2.212, 8.346, 14.284], [0.734, 5.276, 12.241], [4.053, 10.207, 8.534], [3.452, 9.07, 7.531], [10.32, 10.194, 5.899], [0.429, 7.787, 7.182], [9.6, 4.135, 7.397], [1.728, 8.214, 12.783], [4.47, 0.493, 9.894], [0.727, 4.237, 5.442], [4.916, 4.313, 12.913], [3.469, 10.368, 11.043], [2.328, 5.516, 11.925], [1.226, 7.245, 8.53], [0.24, 4.218, 8.515], [3.467, 5.167, 13.079], [5.361, 7.169, 7.014], [0.87, 9.965, 8.354], [9.397, 2.346, 5.408], [9.831, 1.696, 16.125], [0.896, 1.001, 10.296], [4.699, 8.564, 6.627], [8.266, 1.981, 10.794], [9.644, 3.925, 5.81], [10.428, 0.563, 9.029], [1.252, 9.542, 11.962], [9.008, 10.444, 9.582], [4.219, 6.012, 6.946], [7.773, 5.666, 8.041], [6.551, 6.678, 6.022], [0.977, 2.26, 13.609], [6.243, 5.278, 12.984], [10.16, 3.648, 9.938], [0.819, 9.331, 6.854], [4.971, 3.732, 11.377], [2.749, 7.837, 8.369], [1.814, 3.294, 6.288], [8.289, 7.739, 9.625], [0.257, 1.403, 14.829], [7.898, 5.851, 15.773], [4.738, 3.372, 14.182], [10.085, 6.11, 13.068], [6.019, 4.172, 6.676], [0.948, 5.666, 8.627], [7.712, 0.461, 10.614], [6.114, 0.501, 10.085], [9.992, 1.498, 7.776], [1.673, 3.923, 19.627], [1.41, 1.772, 5.878], [3.912, 3.579, 10.14], [2.364, 9.515, 6.403], [7.235, 5.285, 6.532], [2.506, 7.136, 11.836], [2.032, 1.398, 12.692], [0.592, 7.808, 9.888], [9.372, 3.065, 11.267], [7.452, 5.436, 11.922], [4.112, 3.984, 8.594], [5.928, 7.349, 8.541], [10.37, 1.303, 6.194], [6.813, 5.78, 10.496], [10.327, 2.618, 12.496], [1.483, 3.366, 7.886], [7.923, 9.957, 11.807], [3.818, 1.985, 9.921], [8.422, 4.165, 11.951], [2.67, 4.525, 10.674], [8.346, 4.826, 5.415], [10.077, 5.756, 14.598], [3.403, 5.26, 21.774], [10.402, 0.009, 21.771], [0.217, 1.686, 17.619], [6.902, 7.787, 21.584], [5.038, 3.89, 19.597], [1.802, 3.372, 14.397], [3.413, 7.942, 19.501], [4.848, 5.418, 16.04], [6.226, 7.94, 15.164], [1.955, 5.657, 16.071], [10.403, 3.786, 23.16], [3.443, 6.548, 18.13], [8.651, 2.492, 23.532], [6.727, 0.925, 18.349], [1.653, 1.123, 22.054], [1.584, 1.406, 19.908], [5.152, 7.745, 23.54], [3.403, 3.785, 23.157], [4.924, 1.32, 19.873], [5.154, 1.122, 22.054], [8.72, 6.623, 19.934], [3.292, 3.937, 17.559], [8.864, 1.339, 19.814], [3.401, 2.534, 21.571], [8.558, 10.488, 18.267], [3.358, 1.311, 17.932], [1.656, 4.932, 23.591], [3.403, 0.007, 21.768], [8.653, 6.378, 22.071], [1.652, 2.492, 23.525], [8.801, 0.499, 16.355], [8.418, 4.492, 17.287], [8.653, 10.189, 23.588], [10.404, 5.262, 21.779], [7.064, 7.73, 19.478], [10.402, 9.042, 23.167], [1.612, 0.076, 18.42], [3.259, 9.406, 17.989], [5.153, 2.491, 23.526], [10.395, 2.538, 21.573], [3.32, 4.288, 15.416], [5.153, 4.931, 23.59], [10.398, 7.986, 19.469], [10.394, 7.789, 21.585], [8.65, 7.746, 23.546], [0.155, 7.667, 12.986], [6.901, 2.535, 21.572], [7.455, 8.731, 17.589], [8.652, 1.125, 22.057], [5.09, 5.282, 17.946], [5.155, 6.374, 22.068], [6.904, 3.784, 23.159], [1.626, 6.627, 19.936], [5.228, 6.69, 19.931], [6.902, 6.412, 17.853], [6.726, 2.665, 19.39], [3.403, 9.04, 23.163], [6.905, 5.26, 21.776], [1.654, 10.188, 23.585], [10.367, 2.894, 19.393], [5.152, 10.187, 23.586], [1.65, 7.746, 23.538], [8.655, 4.933, 23.592], [1.64, 5.433, 18.115], [3.349, 2.793, 19.403], [6.903, 9.04, 23.166], [10.367, 4.403, 17.955], [1.653, 6.375, 22.068], [6.904, 0.007, 21.771], [3.4, 7.785, 21.583], [8.462, 3.746, 19.293], [0.717, 7.347, 15.553], [5.305, 9.174, 19.301], [10.433, 9.565, 18.025], [1.651, 9.143, 19.839], [6.576, 3.718, 17.624], [8.927, 8.205, 15.49], [7.493, 7.525, 16.14], [4.848, 0.088, 18.16], [5.336, 10.391, 16.611], [9.483, 8.548, 11.095], [8.631, 6.532, 12.352], [9.01, 3.085, 16.09], [8.596, 9.105, 19.773], [0.334, 7.016, 17.734]]}, "structure_after_r2SCAN": {"cell_angstrom": [10.5, 10.5, 29.0], "elements": "O Si Si Si O O O Si O O O Si Si O Si O Si Si Si O Si O O Si O O O Si Si O O O O O Si O O Si O O Si O O O O Si O O Si O O O O Si O Si O O O Si Si O O Si O O O O O O O O O O O O O O O Hf O O O Hf O O O Hf O O Hf O Hf O O O O Hf O O O Hf O O Hf O O Hf Hf Hf O O O Hf O Hf O O O O O Hf Hf Hf Hf O O O Hf Hf O O Hf O O O Hf Hf Hf O Hf O O O Y O O O O O Tc Tc O Y O O O O", "tags": "00111100000110111001000110100110001110100111110011010100111110001101111012212111111212121221211121122221122121122121221212122111122212221121222111111111111111", "positions_angstrom": [[3.377, 3.662, 6.085], [4.443, 4.417, 7.069], [7.25, 6.684, 9.176], [1.982, 0.359, 11.363], [2.212, 8.353, 14.205], [0.718, 5.233, 12.186], [4.053, 10.207, 8.534], [3.452, 9.07, 7.531], [10.32, 10.194, 5.899], [0.429, 7.787, 7.182], [9.6, 4.135, 7.397], [1.734, 8.187, 12.708], [4.469, 0.471, 9.892], [0.727, 4.237, 5.442], [4.922, 4.279, 12.83], [3.479, 10.301, 11.02], [2.306, 5.474, 11.868], [1.226, 7.245, 8.53], [0.24, 4.218, 8.515], [3.455, 5.123, 13.018], [5.361, 7.169, 7.014], [0.87, 9.965, 8.354], [9.397, 2.346, 5.408], [9.767, 1.551, 15.866], [0.92, 1.001, 10.268], [4.699, 8.564, 6.627], [8.182, 2.038, 10.766], [9.644, 3.925, 5.81], [10.428, 0.563, 9.029], [1.228, 9.512, 11.898], [9.01, 10.479, 9.612], [4.219, 6.012, 6.946], [7.773, 5.666, 8.041], [6.551, 6.678, 6.022], [0.965, 2.178, 13.482], [6.23, 5.256, 12.939], [10.141, 3.651, 9.923], [0.819, 9.331, 6.854], [4.986, 3.742, 11.294], [2.749, 7.837, 8.369], [1.814, 3.294, 6.288], [8.29, 7.766, 9.61], [0.252, 1.236, 14.628], [7.787, 5.709, 15.419], [4.726, 3.286, 14.047], [10.051, 6.051, 12.992], [6.019, 4.172, 6.676], [0.948, 5.666, 8.627], [7.69, 0.497, 10.609], [6.102, 0.496, 10.087], [9.992, 1.498, 7.776], [1.631, 3.775, 19.364], [1.41, 1.772, 5.878], [3.889, 3.544, 10.107], [2.364, 9.515, 6.403], [7.235, 5.285, 6.532], [2.495, 7.091, 11.77], [2.074, 1.364, 12.613], [0.564, 7.795, 9.891], [9.34, 3.069, 11.226], [7.45, 5.438, 11.9], [4.112, 3.984, 8.594], [5.928, 7.349, 8.541], [10.37, 1.303, 6.194], [6.839, 5.773, 10.47], [10.308, 2.54, 12.398], [1.483, 3.366, 7.886], [7.92, 10.011, 11.817], [3.787, 1.95, 9.93], [8.477, 4.204, 11.977], [2.632, 4.456, 10.647], [8.346, 4.826, 5.415], [10.038, 5.673, 14.519], [3.366, 5.101, 21.471], [10.364, -0.15, 21.468], [0.154, 1.53, 17.346], [6.864, 7.628, 21.281], [5.021, 3.732, 19.351], [1.733, 3.296, 14.305], [3.356, 7.808, 19.213], [4.818, 5.375, 15.843], [6.203, 7.861, 14.825], [1.936, 5.613, 15.86], [10.365, 3.627, 22.857], [3.395, 6.389, 17.903], [8.614, 2.334, 23.228], [6.628, 0.777, 18.007], [1.615, 0.964, 21.751], [1.569, 1.252, 19.585], [5.114, 7.586, 23.236], [3.366, 3.626, 22.854], [4.886, 1.17, 19.569], [5.117, 0.963, 21.751], [8.686, 6.469, 19.636], [3.27, 3.788, 17.316], [8.755, 1.203, 19.481], [3.364, 2.375, 21.267], [8.491, 10.307, 17.949], [3.38, 1.162, 17.597], [1.619, 4.774, 23.288], [3.365, -0.152, 21.465], [8.615, 6.219, 21.768], [1.614, 2.333, 23.221], [8.731, 0.351, 16.061], [8.398, 4.385, 16.978], [8.615, 10.03, 23.285], [10.366, 5.103, 21.475], [7.06, 7.563, 19.18], [10.364, 8.883, 22.863], [1.554, -0.08, 18.106], [3.214, 9.267, 17.686], [5.115, 2.332, 23.223], [10.358, 2.379, 21.27], [3.288, 4.226, 15.218], [5.116, 4.772, 23.286], [10.347, 7.854, 19.199], [10.356, 7.63, 21.282], [8.612, 7.587, 23.243], [0.171, 7.602, 12.946], [6.864, 2.376, 21.268], [7.334, 8.599, 17.317], [8.614, 0.966, 21.753], [5.082, 5.161, 17.721], [5.117, 6.215, 21.764], [6.866, 3.626, 22.856], [1.58, 6.503, 19.649], [5.218, 6.564, 19.603], [6.933, 6.237, 17.558], [6.727, 2.534, 19.101], [3.365, 8.882, 22.86], [6.867, 5.102, 21.473], [1.616, 10.029, 23.282], [10.321, 2.746, 19.096], [5.114, 10.028, 23.282], [1.612, 7.587, 23.235], [8.617, 4.774, 23.289], [1.577, 5.296, 17.86], [3.31, 2.667, 19.129], [6.865, 8.881, 22.862], [10.342, 4.221, 17.649], [1.615, 6.216, 21.765], [6.866, -0.152, 21.468], [3.363, 7.626, 21.279], [8.436, 3.636, 19.007], [0.673, 7.322, 15.401], [5.23, 9.073, 18.997], [10.38, 9.406, 17.706], [1.596, 9.017, 19.532], [6.559, 3.586, 17.356], [8.885, 8.068, 15.278], [7.414, 7.378, 15.838], [4.817, -0.029, 17.863], [5.272, 10.214, 16.296], [9.426, 8.577, 11.126], [8.601, 6.564, 12.326], [8.945, 2.937, 15.809], [8.556, 8.968, 19.49], [0.213, 6.827, 17.508]]}, "run_times": ["melt and quench of 2 cells with the learned potential PET-MAD, 64 runs (158 atoms): 2,080 to 5,128 s each on 4 vCPUs (AMD EPYC, Intel Xeon).", "r²SCAN relaxation, 128 runs (158 atoms): 125 to 677 s each on 16 vCPUs (AMD EPYC, Intel Xeon).", "HSE06 single point, 3 runs (158 atoms): 720 to 1,061 s each on 16 vCPUs (AMD EPYC)."]}